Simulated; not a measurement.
{"formula": "PdPt3Se8", "space_group": "R-3m", "property": "surface energy and work function", "of": {"face": "(0 0 0 1)", "termination": "4 Se, with PdPt3 at 1.33 Å beneath it as cut"}, "method": {"name": "r²SCAN+rVV10 on a slab", "program": "dft", "known_error": "In our r²SCAN tests, work functions were 0.2 eV too low on average and up to 0.7 (37 faces of 16 crystals), and five elements' mean surface energies within 21% of measurement; compounds' are untested."}, "notes": ["The surface stress is rough: in our test on one face of a metal, it went from 0.8 to 1.9 N/m with the mesh and the thickness.", "Layers, chains or molecules can stay where the learned potential left them, with forces under the limit, so the outer atoms' moves are unsure.", "The cut breaks no bond between nearest neighbours.", "The slab is bare and stoichiometric. A learned potential (PET-OMat) chose its cut and starting positions, from which r²SCAN+rVV10 relaxed it. A reconstruction may have been missed, and no other thickness was tried.", "The values leave out spin–orbit coupling."], "caution": "Some of these results are doubtful; see the notes after them.", "structure": {"cell": {"a": 7.375, "c": 17.226}, "sites": [["Pd", "3a", 0, 0, 0], ["Pt", "9e", 0.5, 0, 0], ["Se", "6c", 0, 0, 0.2564], ["Se", "18h", 0.1662, 0.8338, 0.5897]], "relaxed_in": "r²SCAN+rVV10", "starting_structure": "a calculated one from the Alexandria database", "slab": {"atoms": 24, "thickness_A": 11.5, "surface_cell": {"a": 7.38, "b": 7.38, "gamma": 120.0}}}, "values": {"surface_energy_J_per_m2": 0.17, "cleavage_energy_meV_per_A2": 21.7, "work_function_eV": null, "tensile_surface_stress_averaged_over_directions_N_per_m": 0.1, "outer_atoms_move_out_from_slab_middle_A": {"Se": 0.01}}, "ground_state": {"method": "r²SCAN+rVV10", "program": "dft", "energy_above_hull_meV_per_atom": 18, "magnetic_order": "none"}, "notes_on_the_results": {"notes": ["The crystal has next to no gap, but the slab has one of 0.44 eV, and its Fermi level is taken at the middle of that. So its levels are unreliable, and aren't given as values.", "The remaining notes are on the crystal's structure and ground state.", "The crystal's relaxation began in space group C2/m with 12 atoms in the primitive cell, and ended within 0.03 Å of the higher symmetry of space group R-3m.", "The ground state's bands, in r²SCAN+rVV10, touch or overlap only slightly, and that functional can close a real gap."]}, "run_times": {"this_property": ["The learned potential PET-OMat, first guess at the structure, which DFT may not use (12 atoms): 17 s on 4 vCPUs (Intel Xeon).", "The learned potential PET-OMat, screening and relaxations of candidate slabs (at most 112 atoms, 12 faces): 4.2 min on 16 vCPUs (AMD EPYC).", "r²SCAN+rVV10 relaxation in a fixed cell (24 atoms, 25 k-points, cell with vacuum, 4 steps): 19 s on 16 vCPUs (Intel Xeon).", "r²SCAN+rVV10 single point, 2 runs: 9 s (24 atoms, 64 k-points, cell with vacuum) and 43 s (12 atoms, 768 k-points) on 16 vCPUs.", "r²SCAN+rVV10 single point with band energies (24 atoms, 64 k-points, bands at 7 k-points, cell with vacuum): 10 s on 16 vCPUs (AMD EPYC).", "Together these used 89 vCPU-minutes."]}}